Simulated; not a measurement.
{"material": "amorphous Lu₂O₃ on monolayer WSe₂", "family": "amorphous insulators on monolayer channels", "design": {"channel": "WSe2", "host": "Lu", "guest": null, "share": 0.2, "nitrogen": 0}, "what": "one periodic stack of amorphous Lu₂O₃ and monolayer WSe₂, with two interfaces", "formula": "Lu48W12H8O76Se24", "method": "A stack is periodic, with one perfect trigonal prismatic sheet of 12 formula units between the two faces of a film of the insulator. The film was melted and quenched alone by the learned potential PET-MAD, with every mass set to 25 u, and four hydrogens on each face, which extra anions balance (two H₂O in an oxide). Restraints kept it within 21 Å, the anions apart, and each hydrogen on an anion near its face. That potential, with D3's dispersion, laid the sheet on the film and set the stack's height. Then r²SCAN+rVV10 relaxed its atoms for up to about eight steps at Γ, and r²SCAN at one other k-point lined up the sheet and the film's middle by the potentials at their atoms. The insulator's edges are medians over 6 cells of the glass alone, which PET-MAD quenched and r²SCAN relaxed. They are from PBE0 with 1/ε∞ of exact exchange, in one snapshot of PET-MAD's zero-point and 300 K vibrations. The sheet is cut from the 2H crystal, as r²SCAN+rVV10 relaxes that. Its edges are the free sheet's in HSE06, each moved as spin–orbit coupling moves r²SCAN's. The code is our DFT code, but for the crystal, the spin–orbit shifts and the glass's ε∞, which are VASP's.", "check_against_measurements": {"summary": "This method failed its check, against 20 barriers for holes by photoemission on MoS₂ and WS₂ of one or more layers. A change of insulator was 1.31 eV off (root mean square), where 0.5 was allowed and predicting no change gives 1.28. The values were 1.0 eV off, and the worst, one each of TiO₂ and ZnO, 2.5 eV. Three changes of channel on silica were 0.95 eV off, against 0.57. Six conduction edges by internal photoemission were from 0.4 eV too low to 1.4 eV too high. These figures are from before hydrogen was tethered to the anions in the melt. The channel's gap, which the barrier for electrons subtracts, is unchecked, as are the density, the permittivity and the bonds.", "properties": {}}, "caveats": ["The barriers rest on the dipoles of the film's faces, which the potential and the assumed amount of hydrogen set, and the standard errors leave that out. The potential feels no long-range field, and nothing keeps a film unpolarised. So a stack's barriers are for the film's middle, between faces whose own can differ by 2 eV. An insulator that is grown on a sheet may meet it quite differently, and its screening of the sheet's gap isn't included.", "A stack has a gap if r²SCAN gives it over 0.3 eV at its one k-point. The others are averaged in, and the mean is unsound if they are the majority.", "By our own rule, a cell is partly crystallised if its cations' strongest Bragg peak is over half a perfect crystal's. Glassy ones have 0.15 to 0.4 of it, and some lie between.", "The hybrid's gaps of these glasses can miss those of real films by about 2 eV either way. Silica's is 9.9 eV against a measured 8.9 (Afanas'ev and Stesmans, 2000).", "The quick quench leaves defects in some films, such as molecules of water, or silicon with under four anions."], "this_stack": {"electron_barrier_ev": 2.084, "hole_barrier_ev": 1.647, "r2scan_gap_at_one_k_point_ev": 1.731}, "mean_of_all_stacks": {"electron_barrier_ev": 2.285, "hole_barrier_ev": 1.447, "percent_with_a_gap": 100.0}, "partly_crystallised": false, "strongest_bragg_peak_of_the_cations": 0.294, "closest_pair_across_without_hydrogen": {"atoms": "Se–O", "angstrom": 2.7}, "hydrogens_on_no_anion": 0, "oxygens_with_two_or_more_hydrogens": 0, "quench_ps": 15.0, "structure_from_learned_potential": {"lattice_angstrom": [[11.424, 0.0, 0.0], [-5.712, 9.894, 0.0], [0.0, 0.0, 24.182]], "sites_fractional": [["W", 0.1547, 0.6556, 0.0581], ["Se", 0.8197, 0.3222, 0.991], ["Se", 0.8206, 0.3206, 0.1271], ["W", 0.3219, 0.9901, 0.0578], ["Se", 0.9869, 0.653, 0.9899], ["Se", 0.9895, 0.655, 0.1275], ["W", 0.1549, 0.1553, 0.0571], ["Se", 0.8189, 0.8165, 0.9916], ["Se", 0.8214, 0.821, 0.1273], ["W", 0.3217, 0.4883, 0.0577], ["Se", 0.9876, 0.155, 0.9889], ["Se", 0.9882, 0.154, 0.1262], ["W", 0.4882, 0.8211, 0.0578], ["Se", 0.1538, 0.488, 0.9894], ["Se", 0.1548, 0.4887, 0.1262], ["W", 0.4872, 0.3216, 0.0585], ["Se", 0.1531, 0.9868, 0.9887], ["Se", 0.1551, 0.9892, 0.1259], ["W", 0.6518, 0.6523, 0.0594], ["Se", 0.3217, 0.3218, 0.9889], ["Se", 0.3197, 0.3213, 0.1267], ["W", 0.8214, 0.9877, 0.0579], ["Se", 0.4885, 0.6546, 0.9888], ["Se", 0.4861, 0.6546, 0.1275], ["W", 0.6526, 0.1543, 0.058], ["Se", 0.3223, 0.8238, 0.9905], ["Se", 0.3216, 0.8225, 0.1267], ["W", 0.8207, 0.4892, 0.0594], ["Se", 0.4877, 0.1562, 0.9889], ["Se", 0.487, 0.1549, 0.1271], ["W", 0.9885, 0.82, 0.0585], ["Se", 0.6545, 0.488, 0.9902], ["Se", 0.6534, 0.4873, 0.1283], ["W", 0.9877, 0.3209, 0.0582], ["Se", 0.6548, 0.9881, 0.989], ["Se", 0.6548, 0.9884, 0.1254], ["O", 0.7061, 0.3263, 0.5142], ["O", 0.5246, 0.7994, 0.3658], ["O", 0.2799, 0.4628, 0.5535], ["O", 0.4356, 0.9356, 0.7332], ["Lu", 0.4066, 0.5093, 0.6242], ["O", 0.6296, 0.6335, 0.8105], ["O", 0.7219, 0.2194, 0.727], ["Lu", 0.8344, 0.1036, 0.7067], ["Lu", 0.9275, 0.0835, 0.4524], ["Lu", 0.0474, 0.9072, 0.8427], ["Lu", 0.8064, 0.6018, 0.8004], ["O", 0.8611, 0.3406, 0.3253], ["Lu", 0.8656, 0.8096, 0.6872], ["Lu", 0.4228, 0.3318, 0.376], ["O", 0.1031, 0.7242, 0.4606], ["O", 0.7693, 0.7572, 0.3104], ["O", 0.8684, 0.627, 0.5731], ["O", 0.952, 0.9377, 0.5141], ["O", 0.0256, 0.2625, 0.7394], ["O", 0.4442, 0.7075, 0.6374], ["O", 0.1114, 0.0855, 0.425], ["O", 0.5189, 0.9531, 0.5275], ["O", 0.4048, 0.5642, 0.7388], ["Lu", 0.8819, 0.5266, 0.499], ["O", 0.0776, 0.9625, 0.2561], ["Lu", 0.0521, 0.879, 0.4492], ["Lu", 0.7176, 0.6304, 0.3804], ["O", 0.933, 0.103, 0.3164], ["O", 0.5159, 0.5501, 0.4103], ["Lu", 0.0787, 0.5738, 0.8325], ["O", 0.7817, 0.8564, 0.6059], ["Lu", 0.4112, 0.9125, 0.8233], ["Lu", 0.531, 0.4537, 0.7429], ["O", 0.0675, 0.8481, 0.3607], ["O", 0.2923, 0.7048, 0.8704], ["O", 0.0317, 0.4888, 0.6616], ["Lu", 0.2748, 0.0063, 0.5871], ["O", 0.2463, 0.3055, 0.3314], ["Lu", 0.5854, 0.8524, 0.5853], ["O", 0.7582, 0.1121, 0.4805], ["Lu", 0.9363, 0.7547, 0.2815], ["Lu", 0.4977, 0.7891, 0.7183], ["O", 0.618, 0.2001, 0.2674], ["O", 0.0334, 0.4943, 0.5437], ["Lu", 0.4046, 0.5857, 0.8289], ["Lu", 0.7497, 0.4315, 0.2887], ["Lu", 0.2263, 0.1902, 0.6806], ["O", 0.5839, 0.2364, 0.4052], ["Lu", 0.0497, 0.653, 0.6087], ["O", 0.1747, 0.5475, 0.3508], ["O", 0.8782, 0.9252, 0.8765], ["O", 0.1888, 0.1361, 0.5888], ["O", 0.0018, 0.3076, 0.241], ["O", 0.4433, 0.308, 0.4995], ["Lu", 0.7358, 0.8637, 0.8078], ["Lu", 0.1193, 0.4283, 0.4703], ["O", 0.4846, 0.1424, 0.5804], ["O", 0.9252, 0.3387, 0.8656], ["Lu", 0.1404, 0.0765, 0.3348], ["O", 0.6362, 0.3854, 0.7985], ["O", 0.9932, 0.2694, 0.4115], ["O", 0.4681, 0.3704, 0.6548], ["Lu", 0.2141, 0.8609, 0.7253], ["O", 0.0414, 0.7805, 0.6719], ["O", 0.6899, 0.0787, 0.359], ["Lu", 0.4447, 0.5369, 0.4938], ["O", 0.8893, 0.1836, 0.6138], ["O", 0.4312, 0.9572, 0.4279], ["O", 0.354, 0.256, 0.7516], ["Lu", 0.8308, 0.4312, 0.6963], ["O", 0.7016, 0.3124, 0.6303], ["Lu", 0.3728, 0.6067, 0.3791], ["O", 0.7807, 0.8984, 0.4168], ["O", 0.7126, 0.8736, 0.7189], ["Lu", 0.5343, 0.1215, 0.676], ["O", 0.906, 0.8284, 0.7769], ["O", 0.3073, 0.0447, 0.6743], ["O", 0.1841, 0.4489, 0.8171], ["O", 0.5987, 0.7624, 0.5073], ["Lu", 0.0744, 0.3303, 0.3293], ["O", 0.5974, 0.4479, 0.3304], ["Lu", 0.7718, 0.7359, 0.534], ["O", 0.3431, 0.1264, 0.3459], ["O", 0.9538, 0.464, 0.433], ["O", 0.3228, 0.6434, 0.4599], ["Lu", 0.4914, 0.0677, 0.3521], ["O", 0.2137, 0.3731, 0.6596], ["Lu", 0.0293, 0.2266, 0.8237], ["O", 0.2318, 0.8042, 0.5771], ["Lu", 0.3595, 0.1896, 0.8285], ["O", 0.8307, 0.6691, 0.4589], ["O", 0.8132, 0.0864, 0.8003], ["O", 0.2416, 0.9514, 0.8063], ["Lu", 0.7309, 0.9105, 0.3324], ["O", 0.5206, 0.1174, 0.8417], ["O", 0.6655, 0.9567, 0.2531], ["O", 0.9887, 0.6951, 0.8521], ["Lu", 0.4886, 0.1423, 0.4828], ["O", 0.2624, 0.0125, 0.4964], ["Lu", 0.5811, 0.3688, 0.5789], ["Lu", 0.077, 0.3707, 0.5966], ["O", 0.5221, 0.806, 0.8101], ["Lu", 0.8, 0.1667, 0.2741], ["O", 0.9992, 0.0334, 0.6767], ["O", 0.7546, 0.5764, 0.7108], ["O", 0.8585, 0.5827, 0.233], ["O", 0.5732, 0.5527, 0.5644], ["O", 0.273, 0.3797, 0.4446], ["Lu", 0.7936, 0.2632, 0.4091], ["Lu", 0.6003, 0.9089, 0.4465], ["O", 0.048, 0.23, 0.5222], ["Lu", 0.2259, 0.206, 0.4984], ["O", 0.4208, 0.4046, 0.8538], ["Lu", 0.0558, 0.6334, 0.3798], ["O", 0.8717, 0.5916, 0.3452], ["O", 0.6259, 0.0193, 0.6398], ["Lu", 0.7258, 0.2569, 0.8126], ["O", 0.1483, 0.1293, 0.8415], ["Lu", 0.9681, 0.0514, 0.5886], ["Lu", 0.302, 0.8125, 0.493], ["Lu", 0.7123, 0.1707, 0.5676], ["O", 0.9034, 0.4731, 0.7796], ["Lu", 0.171, 0.4725, 0.7271], ["O", 0.2065, 0.6777, 0.7586], ["H", 0.5614, 0.1738, 0.2349], ["H", 0.0785, 0.0074, 0.2225], ["H", 0.0193, 0.3892, 0.2224], ["H", 0.628, 0.8961, 0.2225], ["H", 0.9115, 0.3247, 0.905], ["H", 0.2948, 0.7118, 0.9103], ["H", 0.5173, 0.4478, 0.8599], ["H", 0.87, 0.957, 0.9121]]}, "structure_after_r2scan": {"lattice_angstrom": [[11.424, 0.0, 0.0], [-5.712, 9.894, 0.0], [0.0, 0.0, 24.182]], "sites_fractional": [["W", 0.0754, 0.6451, 0.0557], ["Se", 0.7437, 0.3115, 0.9872], ["Se", 0.7452, 0.3102, 0.1254], ["W", 0.2457, 0.9783, 0.0563], ["Se", 0.9083, 0.6423, 0.9861], ["Se", 0.9115, 0.6453, 0.1259], ["W", 0.0775, 0.1448, 0.056], ["Se", 0.7395, 0.806, 0.9882], ["Se", 0.7453, 0.811, 0.1265], ["W", 0.2437, 0.4756, 0.0567], ["Se", 0.9098, 0.1417, 0.9869], ["Se", 0.9097, 0.1429, 0.1255], ["W", 0.4097, 0.8096, 0.0561], ["Se", 0.0789, 0.4788, 0.9874], ["Se", 0.0762, 0.4783, 0.1244], ["W", 0.4101, 0.3105, 0.0568], ["Se", 0.0785, 0.9764, 0.9876], ["Se", 0.0767, 0.9767, 0.124], ["W", 0.5774, 0.6426, 0.0582], ["Se", 0.2442, 0.3105, 0.9868], ["Se", 0.2428, 0.3094, 0.1261], ["W", 0.743, 0.9757, 0.0563], ["Se", 0.4124, 0.6416, 0.9884], ["Se", 0.4092, 0.6432, 0.126], ["W", 0.577, 0.1438, 0.0558], ["Se", 0.2434, 0.812, 0.9874], ["Se", 0.243, 0.8103, 0.1254], ["W", 0.7458, 0.4787, 0.0571], ["Se", 0.4109, 0.1455, 0.9868], ["Se", 0.4112, 0.144, 0.1256], ["W", 0.9091, 0.808, 0.0557], ["Se", 0.5783, 0.4777, 0.9884], ["Se", 0.5782, 0.476, 0.1268], ["W", 0.9107, 0.3096, 0.0558], ["Se", 0.5764, 0.9763, 0.9866], ["Se", 0.5761, 0.9765, 0.1245], ["O", 0.729, 0.3259, 0.515], ["O", 0.5466, 0.8121, 0.3619], ["O", 0.3007, 0.4643, 0.5527], ["O", 0.4534, 0.9377, 0.734], ["Lu", 0.4269, 0.5105, 0.6235], ["O", 0.6439, 0.6323, 0.8117], ["O", 0.7395, 0.2209, 0.7293], ["Lu", 0.8536, 0.104, 0.7067], ["Lu", 0.9508, 0.0833, 0.4512], ["Lu", 0.0638, 0.9081, 0.8436], ["Lu", 0.8211, 0.6021, 0.8025], ["O", 0.8879, 0.3479, 0.3255], ["Lu", 0.8865, 0.811, 0.6875], ["Lu", 0.4453, 0.3358, 0.3777], ["O", 0.1302, 0.7268, 0.4597], ["O", 0.7936, 0.7616, 0.309], ["O", 0.8888, 0.6254, 0.5739], ["O", 0.9746, 0.9395, 0.5138], ["O", 0.0427, 0.2698, 0.7388], ["O", 0.467, 0.7092, 0.6369], ["O", 0.1356, 0.0857, 0.4242], ["O", 0.5485, 0.9597, 0.5295], ["O", 0.4249, 0.5689, 0.7384], ["Lu", 0.9036, 0.5256, 0.4995], ["O", 0.0941, 0.9658, 0.2549], ["Lu", 0.0766, 0.8795, 0.4493], ["Lu", 0.7431, 0.6412, 0.3815], ["O", 0.9594, 0.1074, 0.3118], ["O", 0.54, 0.5599, 0.41], ["Lu", 0.0959, 0.577, 0.8322], ["O", 0.8056, 0.8573, 0.607], ["Lu", 0.4303, 0.9163, 0.8237], ["Lu", 0.549, 0.4563, 0.7417], ["O", 0.0927, 0.8487, 0.3598], ["O", 0.3102, 0.7127, 0.8708], ["O", 0.0524, 0.492, 0.6623], ["Lu", 0.2967, 0.0083, 0.5881], ["O", 0.272, 0.305, 0.3305], ["Lu", 0.6109, 0.8538, 0.5862], ["O", 0.7825, 0.1134, 0.479], ["Lu", 0.9599, 0.7557, 0.2825], ["Lu", 0.521, 0.7951, 0.7174], ["O", 0.6383, 0.195, 0.2686], ["O", 0.0584, 0.4997, 0.544], ["Lu", 0.423, 0.5883, 0.8285], ["Lu", 0.7672, 0.4303, 0.2915], ["Lu", 0.2451, 0.1925, 0.6808], ["O", 0.6102, 0.2384, 0.4058], ["Lu", 0.0726, 0.6556, 0.6087], ["O", 0.1997, 0.5494, 0.3505], ["O", 0.888, 0.9082, 0.8815], ["O", 0.2101, 0.1383, 0.5896], ["O", 0.0336, 0.3247, 0.2397], ["O", 0.468, 0.3112, 0.5004], ["Lu", 0.7545, 0.8642, 0.8089], ["Lu", 0.1461, 0.4294, 0.4695], ["O", 0.5068, 0.1434, 0.5819], ["O", 0.9392, 0.3374, 0.8663], ["Lu", 0.1677, 0.076, 0.335], ["O", 0.6448, 0.3842, 0.8009], ["O", 0.0197, 0.2705, 0.4103], ["O", 0.4888, 0.3715, 0.6555], ["Lu", 0.2326, 0.8658, 0.7264], ["O", 0.0628, 0.7852, 0.6714], ["O", 0.7196, 0.086, 0.3569], ["Lu", 0.4692, 0.5405, 0.4937], ["O", 0.9097, 0.184, 0.6135], ["O", 0.457, 0.9602, 0.4296], ["O", 0.367, 0.2638, 0.7537], ["Lu", 0.8519, 0.4335, 0.6967], ["O", 0.7245, 0.3132, 0.6311], ["Lu", 0.4007, 0.6181, 0.3775], ["O", 0.802, 0.8986, 0.4134], ["O", 0.7343, 0.8743, 0.7197], ["Lu", 0.5557, 0.1235, 0.6761], ["O", 0.9231, 0.8264, 0.7778], ["O", 0.3291, 0.0503, 0.6758], ["O", 0.2024, 0.4543, 0.8172], ["O", 0.6255, 0.7663, 0.5073], ["Lu", 0.1038, 0.333, 0.3289], ["O", 0.6187, 0.4543, 0.3321], ["Lu", 0.7955, 0.7363, 0.5347], ["O", 0.3702, 0.1293, 0.3463], ["O", 0.9789, 0.4652, 0.4337], ["O", 0.3516, 0.6488, 0.4595], ["Lu", 0.5179, 0.0694, 0.353], ["O", 0.2338, 0.3755, 0.6594], ["Lu", 0.0498, 0.2333, 0.8227], ["O", 0.2551, 0.8071, 0.5775], ["Lu", 0.3773, 0.1958, 0.8299], ["O", 0.8577, 0.6735, 0.4595], ["O", 0.8389, 0.084, 0.8012], ["O", 0.2599, 0.9567, 0.8074], ["Lu", 0.7556, 0.9176, 0.3287], ["O", 0.5372, 0.1202, 0.8439], ["O", 0.701, 0.9694, 0.245], ["O", 0.0055, 0.6965, 0.8547], ["Lu", 0.5124, 0.1449, 0.4831], ["O", 0.2859, 0.0151, 0.4971], ["Lu", 0.6043, 0.3714, 0.5795], ["Lu", 0.0972, 0.372, 0.5959], ["O", 0.5414, 0.809, 0.8101], ["Lu", 0.8316, 0.1778, 0.2729], ["O", 0.0194, 0.0373, 0.678], ["O", 0.7735, 0.577, 0.7123], ["O", 0.8778, 0.5793, 0.2343], ["O", 0.596, 0.5553, 0.5652], ["O", 0.299, 0.3798, 0.4447], ["Lu", 0.8189, 0.2658, 0.4091], ["Lu", 0.6255, 0.9114, 0.4467], ["O", 0.0703, 0.2311, 0.522], ["Lu", 0.2498, 0.2067, 0.4987], ["O", 0.4331, 0.4073, 0.8602], ["Lu", 0.0767, 0.6311, 0.3794], ["O", 0.8918, 0.5936, 0.3462], ["O", 0.6479, 0.0172, 0.6433], ["Lu", 0.7405, 0.2621, 0.8143], ["O", 0.1629, 0.1311, 0.8446], ["Lu", 0.9904, 0.0532, 0.5885], ["Lu", 0.3261, 0.8137, 0.4935], ["Lu", 0.7328, 0.1685, 0.567], ["O", 0.9144, 0.4734, 0.7821], ["Lu", 0.1918, 0.477, 0.7263], ["O", 0.2187, 0.6794, 0.7589], ["H", 0.5781, 0.1641, 0.2372], ["H", 0.0571, 0.012, 0.2341], ["H", 0.0452, 0.4118, 0.2297], ["H", 0.608, 0.9338, 0.2344], ["H", 0.9289, 0.3202, 0.9055], ["H", 0.3117, 0.7194, 0.9106], ["H", 0.5308, 0.4507, 0.8629], ["H", 0.898, 0.9783, 0.9064]]}, "definitions": "The barrier for holes is the channel's valence edge less the insulator's, and that for electrons is the insulator's conduction edge less the channel's. By our own rule, the glass's valence edge passes over one filled level for every 20 anions, which in oxides usually puts it 0.2 to 0.7 eV under the highest, and with nitrogen can put it further. Its conduction edge passes over up to as many empty levels that are spread over fewer than ten atoms.", "run_times": ["r²SCAN and HSE06 on the channel in our DFT code, 2 runs (3 to 12 atoms): 24 to 45 s each on 16 vCPUs (AMD EPYC, Intel Xeon).", "melt, quench and vibrations of the glass with PET-MAD, 6 runs (100 atoms): 776 to 1,995 s each on 4 vCPUs (AMD EPYC, Intel Xeon).", "r²SCAN relaxation of the glass in our DFT code, 6 runs (100 atoms): 135 to 831 s each on 16 vCPUs (AMD EPYC).", "levels of the glass in our DFT code, once with HSE06 and twice with dielectric-dependent PBE0, 6 runs (100 atoms): 531 to 915 s each on 16 vCPUs (AMD EPYC, Intel Xeon).", "melt and quench of the film with PET-MAD, 16 runs (132 atoms): 751 to 2,851 s each on 4 vCPUs (AMD EPYC, Intel Xeon).", "relaxation of the sheet on the film with PET-MAD and D3, 16 runs (168 atoms): 379 to 707 s each on 4 vCPUs (AMD EPYC).", "r²SCAN+rVV10 relaxation of the stack in our DFT code, 16 runs (168 atoms): 121 to 255 s each on 16 vCPUs (AMD EPYC, Intel Xeon)."]}